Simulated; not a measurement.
{"formula": "Sr2Ir2Ge2B", "space_group": "C2/m", "property": "optical response and colour of a metal", "method": {"name": "r²SCAN", "program": "dft", "known_error": "In our tests on 21 metals, its reflectance near 633 nm missed the measured one by 4 percentage points in the median, but by 19 to 28 in copper, TiN and AuAl₂, and in an earlier test by 38 in VN."}, "notes": ["The spectrum is that of independent particles, without local fields or spin–orbit coupling. The free electrons' damping isn't calculated, but taken as 0.1 eV. The transitions between bands are smeared by 0.1 eV, and their lifetimes, which would smooth peaks and dips, are left out.", "A reflectance is a flat surface's at normal incidence, and the colour is that of its mirror reflection in daylight. They and ε are means over polarisations. The film is free-standing and has that mean ε, and the sunlight is AM1.5G. The sphere is far smaller than the wavelength, and a value for a range is a mean over photon energy. The dip is the lowest clear local minimum from 390 to 750 nm, and its place is only rough.", "The lowest plasmon is taken as the first energy at which ε₁ rises through zero with an ε₂ under 2, or under 5 if that zero is sharp. The strongest peak of energy loss can lie far higher. Over 8 eV ε₁ often grazes zero, so the plasmon can be many eV wide, and another zero could have counted. Its energy hasn't been tested against measurement."], "structure": {"cell": {"a": 11.587, "b": 4.296, "c": 7.464, "beta": 127.78}, "sites": [["Sr", "4i", 0.4384, 0, 0.6908], ["Ir", "4i", 0.1933, 0, 0.0799], ["Ge", "4i", 0.1831, 0, 0.7402], ["B", "2a", 0, 0, 0]], "relaxed_in": "r²SCAN", "starting_structure": "a calculated one from the Alexandria database"}, "values": {"unscreened_plasma_energy_of_free_electrons_eV": 3.25, "least_unscreened_plasma_energy_over_polarisations_eV": 1.78, "polarisation_of_plasmon_and_onset": "in the direction in which the crystal conducts best", "lowest_plasmon_eV": 14.09, "interband_onset_eV": null, "reflectance_percent": {"450 nm": 39, "550 nm": 39, "633 nm": 38, "650 nm": 39}, "permittivity_at_633_nm": {"ε1": 4.0, "ε2": 10}, "dip_in_reflectance": {"wavelength_nm": 490, "reflectance_percent": 35}, "interband_ε2": {"0.5 eV": 18, "0.75 eV": 15, "1 eV": 15, "1.25 eV": 13, "1.5 eV": 17, "2 eV": 10, "3 eV": 10, "5 eV": 7.2}, "colour_CIELAB": {"L*": 68, "a*": 1, "b*": 0, "C*": 1}, "sunlight_absorbed_by_an_opaque_piece_percent": 56, "daylight_through_a_10_nm_film_percent": 39, "width_of_hyperbolic_range_eV": 0.0, "absorption_of_a_small_sphere_in_water_um2_per_um3": {"400 to 700 nm": 16, "700 to 1350 nm": 7.3}, "mean_interband_ε2_from_800_to_2500_nm": 15}, "ground_state": {"method": "r²SCAN", "program": "dft", "energy_above_hull_meV_per_atom": 0, "magnetic_order": "none"}, "notes_on_the_results": {"notes": ["The free electrons' plasma energy is 3.25 eV (4.7 along b, 2.5 nearly perpendicular to the bc plane and 1.8 at 10° from c). The plasmon is given for light polarised in the direction in which the crystal conducts best. That polarisation's ε₁ first rises through zero at 1.22 eV, but with an ε₂ of 14 that is too damped to count as a plasmon. The lowest zero that is sharp, or has little loss, is the plasmon at 14.09 eV.", "Up to 8 eV, the mean ε₂ of the transitions between bands has local peaks of 18 at 0.5 eV and 17 at 1.5 eV. For light polarised in the direction in which the crystal conducts best, the ε₂ of the transitions between bands is already over 1 at 0.3 eV, the lowest energy that is looked at, so no onset is given. A clear window, in which it stays under 1 just above the plasmon, is looked for only where the plasmon lies under 5 eV.", "At 633 nm, depending on the polarisation, the reflectance runs from 33 to 41%, a contrast of 8 points.", "The absorption of a small sphere of it in water has no strong, clear peak between 0.5 and 5 eV, but rises to 58 μm² per μm³ by 5 eV. The sphere's plasmon needs ε₁ near −3.5 and a small ε₂.", "From 4.39 eV to 7.97 eV, ε₁ is negative for one polarisation and positive for another, and that is the widest of several such stretches. But to count as hyperbolic it has to be larger in size than ε₂ in both, and no such range is 0.05 eV wide. Within that stretch it comes nearest at 6.08 eV, where ε is −1.1 + 5.5i at 24° from a and 1.5 + 6.5i at 14° from c."]}, "run_times": {"this_property": ["r²SCAN single point with independent-particle optics (7 atoms, 400 k-points, 200-point k-mesh for the optics, 107 bands, k·p interpolation between the k-points): 80 s on 4 vCPUs (AMD EPYC)."]}}